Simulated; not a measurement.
{"step": "Mo(CH2CHCH2)Cp(CO)2* → MoCp(CO)2* + CH2CHCH2*", "abbreviations": {"Cp": "cyclopentadienyl, C5H5"}, "face": "Mo(321)", "about": "Part of a network of reactions for the thermal atomic layer deposition of Mo on itself. The slab was cut from the crystal at rev-vdW-DF2's lattice (a = 3.149 Å), and is 8.2 Å thick, with its lowest 45% of atoms held. It has narrow (110) terraces, between close-packed steps. In rev-vdW-DF2's tests of this slab with Cl, CO and an adatom, a finer k-mesh than the energies' moved an energy of adsorption by up to 0.02 eV (0.9%), a wider cell (where the site was the same) by 0.010 eV (0.5%), and more held layers by 0.007 eV (0.4%), where the percentages are of those energies' mean size.", "method": "Plane-wave PAW DFT in our DFT code. rev-vdW-DF2 made the structures and vibrations, from starts that learned potentials proposed, and r²SCAN+rVV10, optB88-vdW and RPBE are single points on those structures. optB88-vdW is close kin to rev-vdW-DF2, so their agreement shows little, and RPBE has no dispersion, so it binds large fragments too weakly. A star marks what is adsorbed. Each fragment is alone in its cell on a clean face, where a film that grows is crowded and rough. Energies are electronic, with no zero-point energy unless they say so. The slab is Mo99, with its lowest 45 atoms held, in a cell of 1.67 nm² by 25 Å, with a dipole correction. Its k-mesh is 2×2 shifted for structures and 2×2 shifted for energies, which are extrapolated from a Gaussian smearing of 0.2 eV. Each energy had a search for lower electronic states. rev-vdW-DF2's also tested for a magnet, and the other methods have spin only where it found one. Wavenumbers are with the slab held still, so by the reduced mass the stretch of a bond to one of its atoms is too low, by up to about half where that atom is much the lighter. Reactants and products are each at their lowest found, and apart, from runs that aren't among those timed here. For a metal complex that any cycle doses, a whole silane, H2, O2, O3 and N2O, that is only among the forms in which it lands from the gas. Free molecules and solids were relaxed in rev-vdW-DF2 too, in cells and meshes of their own, and each method has one cutoff for them and the slab. Atoms count as bonded within 1.22 times the sum of their covalent radii plus 0.1 Å, and hollows of different stacking aren't told apart.", "search": "The learned potential PET-MAD began 32 scans, and refined the lowest, which it also tried at 24 other places. Another learned potential climbed from 32 copies of the lowest tops. A second search began from a low pose of Mo(CH2CHCH2)Cp(CO)2* that DFT had relaxed. DFT tried 3 of the lowest paths, and a lower one may exist. Moves between sites and conformers are taken to be faster than the step. One calculator jumped between all these structures, which is the likely cause of any warning on its trajectory's energy.", "known_errors": ["Against 15 barriers of small molecules on Ru, Rh, Ir and NiAl, derived from measurements (three are those of functionals that match molecular beams, one of them RPBE), the mean absolute error was 0.41 eV (46% of the mean size) in rev-vdW-DF2, 0.50 (55%) in r²SCAN+rVV10, 0.35 (39%) in optB88-vdW and 0.16 (18%) in RPBE. On average rev-vdW-DF2 put the 7 from the gas 0.56 eV (77%) too low, the 5 splittings on the surface 0.29 eV (31%) too low and the 3 recombinations 0.28 eV (22%) too high. In rev-vdW-DF2, 29 differences between them of over 0.2 eV (0.87 on average) were 58% off, and 86% had the right sign. So rev-vdW-DF2 missed our pass mark (0.2 eV and 25%, with differences under 50% off and 85% right in sign). RPBE met it. Trends between faces are barely tested. No measured case had a halogen, a precursor or a large ligand, or was on Mo or a silicide.", "In all 26 whole reactions that were checked against tabulated enthalpies (of metal halides, carbonyls and RuO₄), all four methods put the way from the gaseous precursor to the film too far uphill, by a mean 1.6 to 1.9 eV a molecule (47% to 57% of the mean size). Their spread doesn't show this error, and how it's shared among the steps is unknown.", "A random 162 steps were searched again on PET-MAD alone, about three times as hard and from another seed. In rev-vdW-DF2 its top was over 0.1 eV lower (about 14% of a typical barrier) in 24, and that much higher in 11. Only 10 of the lower ones were converged saddles that lead to the products, and those were at most 0.5 eV lower.", "As a test of the program alone, VASP made r²SCAN+rVV10 single points on the same structures for 1099 steps of smaller fragments without spin. Its barriers differed from our DFT code's by a mean 0.004 eV (0.6% of their mean size), and by at most 0.03."], "outcome": "The top is a saddle that was converged on DFT's forces, with a negative curvature along its mode. DFT relaxations from its two sides gave the structures before and after it. Those could stop at 0.05 eV/Å, so either may be a shelf and no true minimum. It's the highest point of a path of several stages, not all of which DFT followed. The reactants are still whole on both sides of this saddle, so it only changes how they're bound. A further search went on from there towards the products, and its top lies 0.45 eV lower in rev-vdW-DF2.", "top_above_the_reactants_eV": {"rev-vdW-DF2": 0.64, "r²SCAN+rVV10": 0.64, "optB88-vdW": 0.6, "RPBE": 0.71, "range": "0.11 eV, 17% of their mean size (0.04 eV without RPBE)"}, "top_above_the_free_molecule_eV": {"rev-vdW-DF2": -5.05, "r²SCAN+rVV10": -5.72, "optB88-vdW": -4.58, "RPBE": -1.65, "range": "4.07 eV, 96% of their mean size (1.14 eV without RPBE)", "signs": "agree"}, "reaction_energy_eV": {"rev-vdW-DF2": -1.09, "r²SCAN+rVV10": -1.23, "optB88-vdW": -1.26, "RPBE": -1.69, "range": "0.60 eV, 46% of their mean size (0.17 eV without RPBE)", "signs": "agree"}, "rates": {"about": "By transition-state theory, at kT/h over the highest in free energy of the top and the two sides, with no tunnelling, diffusion or count of equivalent paths. Where two fragments meet, a constant is per site, and is to be multiplied by both coverages. The adsorbate's atoms vibrate harmonically on a rigid slab, with imaginary modes and those under 50 cm⁻¹ raised to that, which understates the entropy of what is loosely bound.", "°C": [200, 300, 400], "forward": {"rev-vdW-DF2_zero_point_change_to_the_top_eV": -0.07, "rev-vdW-DF2_prefactor_over_the_top_at_300_°C_per_s": "7.0e+12", "log10_rate_constant_per_s": {"rev-vdW-DF2": [6.8, 7.9, 8.7], "r²SCAN+rVV10": [6.7, 7.8, 8.6], "optB88-vdW": [7.2, 8.2, 8.9], "RPBE": [6.0, 7.3, 8.1], "range": [1.2, 0.9, 0.8], "range_without_RPBE": [0.5, 0.4, 0.3]}}, "backward": {"rev-vdW-DF2_zero_point_change_to_the_top_eV": -0.15, "rev-vdW-DF2_prefactor_over_the_top_at_300_°C_per_s": "5.1e+11", "log10_rate_constant_per_s": {"rev-vdW-DF2": [-5.1, -2.1, -0.1], "r²SCAN+rVV10": [-6.5, -3.4, -1.1], "optB88-vdW": [-6.5, -3.3, -1.1], "RPBE": [-12.2, -8.0, -5.1], "range": [7.1, 5.9, 5.0], "range_without_RPBE": [1.4, 1.3, 1.0]}}, "from_the_gas": {"about": "Of an ideal gas that is trapped at every collision, and then either leaves or takes this step, on 15 sites a nm².", "collisions_per_site_and_s_at_10_Pa": [5000.0, 4600.0, 4200.0], "log10_chance_per_collision": {"rev-vdW-DF2": [0.0, 0.0, 0.0], "r²SCAN+rVV10": [0.0, 0.0, 0.0], "optB88-vdW": [0.0, 0.0, 0.0], "RPBE": [0.0, 0.0, 0.0], "range": [0.0, 0.0, 0.0], "range_without_RPBE": [0.0, 0.0, 0.0]}}}, "in_rev-vdW-DF2": {"apart": {"Mo(CH2CHCH2)Cp(CO)2*": "Mo to 6 Mo; C to 3 Mo (×3); H to 1 Mo (×3); C to 1 Mo (×6); C to 2 Mo; O to 1 Mo (×2)", "MoCp(CO)2*": "Mo to 6 Mo; C to 1 Mo; C to 3 Mo; O to 2 Mo (×2); C to 4 Mo", "CH2CHCH2*": "C to 2 Mo (×2); C to 1 Mo"}, "along_the_path": {"before": {"eV_against_the_top_on_the_structures_mesh": -0.67, "parting_Mo1–C5_Å": 2.53, "bonded": "Mo to 6 Mo; C to 3 Mo (×3); H to 1 Mo (×3); C to 1 Mo (×6); C to 2 Mo; O to 1 Mo; O to 2 Mo"}, "top": {"eV_against_the_top_on_the_structures_mesh": 0.0, "parting_Mo1–C5_Å": 2.42, "bonded": "Mo to 6 Mo; C to 3 Mo (×3); H to 1 Mo (×2); C to 1 Mo (×5); C to 2 Mo; O to 1 Mo; O to 2 Mo"}, "after": {"eV_against_the_top_on_the_structures_mesh": -0.91, "parting_Mo1–C5_Å": 2.57, "bonded": "Mo to 6 Mo; C to 2 Mo (×3); H to 1 Mo (×2); C to 1 Mo (×5); C to 3 Mo (×2); O to 1 Mo; O to 2 Mo"}}, "at_the_top": {"bonds_to_the_slab_Å": {"Mo1–Mo(s)": [2.55, 2.62, 2.87, 3.04, 3.04, 3.21], "C2–Mo(s)": [2.27, 2.29, 2.43], "H3–Mo(s)": [2.08], "H4–Mo(s)": [1.94], "C7–Mo(s)": [2.23], "C10–Mo(s)": [2.45, 2.6], "C12–Mo(s)": [2.35], "C14–Mo(s)": [2.29], "C16–Mo(s)": [2.29], "C18–Mo(s)": [2.42], "C20–Mo(s)": [2.12, 2.23, 2.27], "O21–Mo(s)": [2.1], "C22–Mo(s)": [2.18, 2.27, 2.37], "O23–Mo(s)": [2.2, 2.38]}, "own_bonds_Å": {"C2–H3": 1.15, "C2–H4": 1.2, "Mo1–C5": 2.42, "C2–C5": 1.5, "C5–C7": 1.48, "C7–H9": 1.16, "C10–C12": 1.43, "C12–C14": 1.43, "Mo1–C16": 2.65, "C14–C16": 1.45, "C10–C18": 1.42, "C16–C18": 1.44, "Mo1–C20": 2.21, "C20–O21": 1.32, "Mo1–C22": 2.06, "C22–O23": 1.34}, "bader_charge_e": -3.37, "bader_charges_e": {"Mo1": 0.78, "C2": -0.52, "C5": -0.17, "C7": -0.32, "C10": -0.19, "C12": -0.14, "C14": -0.15, "C16": -0.22, "C18": -0.17, "C20": -0.14, "O21": -1.08, "C22": -0.16, "O23": -1.11}, "work_function_eV": {"clean": 4.46, "with_it": 4.06}, "d_band_centre_of_the_bonded_atoms_when_clean_eV": -0.19, "largest_move_of_a_slab_atom_Å": 0.39, "wavenumbers_cm-1": "295i 97 104 120 132 146 167 183 191 216 241 257 275 286 302 310 321 333 353 361 381 407 420 452 465 521 555 564 571 642 759 763 772 780 798 809 853 890 922 939 944 975 1019 1027 1040 1052 1061 1072 1093 1140 1196 1215 1261 1289 1325 1337 1368 1383 1405 1871 2233 2434 2862 2966 2984 2989 3075 3127 3152", "structure_Å": "Mo1 0.00 0.00 0.85; C2 -3.09 -1.21 0.65; H3 -4.11 -1.08 1.17; H4 -3.15 -2.38 0.44; C5 -1.99 -1.10 1.67; H6 -2.29 -0.55 2.57; C7 -1.26 -2.38 1.84; H8 -0.71 -2.42 2.79; H9 -2.01 -3.26 1.89; C10 3.97 -1.77 2.13; H11 5.07 -1.72 2.08; C12 3.22 -2.99 2.25; H13 3.64 -3.99 2.28; C14 1.86 -2.63 2.50; H15 1.08 -3.33 2.81; C16 1.75 -1.19 2.45; H17 0.92 -0.59 2.88; C18 3.09 -0.67 2.26; H19 3.36 0.39 2.29; C20 1.68 1.39 0.47; O21 2.35 2.21 1.26; C22 -1.33 1.57 0.98; O23 -2.50 2.06 1.45; Mo(s) 2.06 0.38 -1.36; Mo(s) -0.27 -1.00 -1.48; Mo(s) -0.07 2.11 -0.71; Mo(s) -2.37 0.47 -0.70; Mo(s) -0.11 -3.12 0.08; Mo(s) 2.29 -1.95 0.36; Mo(s) -2.67 -2.37 -1.44; Mo(s) -4.83 -0.65 -0.72; Mo(s) 4.64 -0.44 0.00; Mo(s) 2.40 3.30 -0.53; Mo(s) -1.95 3.65 0.04; Mo(s) -4.40 2.24 0.03"}}, "notes": ["Whatever has over nine atoms other than H is in a wider cell than the rest. Each energy is taken against its own cell's clean slab."], "doubts": ["Some of these results are doubtful; see the notes after them."], "notes_on_the_results": {"doubts": ["Mo(CH2CHCH2)Cp(CO)2* has a ring that lies on the slab, and holds its Mo by only one carbon, so it's well on the way to splitting."]}, "run_times": ["a search for a fragment's poses with the learned potential PET-MAD (122 atoms): 4,320 s on 16 vCPUs (Intel Xeon).", "a search for a step's saddles with the learned potential PET-MAD, 3 runs (122 atoms): 2,103 to 6,133 s each on 16 vCPUs (Intel Xeon).", "rev-vdW-DF2 search for a saddle and its ends in our DFT code, with the learned potential PET-MAD choosing the steps, 4 runs (122 atoms): 1,594 to 10,714 s each on 16 vCPUs (AMD EPYC, Intel Xeon).", "rev-vdW-DF2 relaxation of a slab in our DFT code (99 atoms): 82 s on 16 vCPUs (AMD EPYC).", "rev-vdW-DF2 single point on a slab in our DFT code, with a search for lower electronic states, 3 runs (99 to 122 atoms): 57 to 1,035 s each on 16 vCPUs (AMD EPYC, Intel Xeon).", "r²SCAN+rVV10 single point on a slab in our DFT code, with a search for lower electronic states, 2 runs (99 to 122 atoms): 197 to 285 s each on 16 vCPUs (AMD EPYC).", "optB88-vdW single point on a slab in our DFT code, with a search for lower electronic states, 2 runs (99 to 122 atoms): 85 to 90 s each on 16 vCPUs (AMD EPYC).", "RPBE single point on a slab in our DFT code, with a search for lower electronic states, 2 runs (99 to 122 atoms): 51 to 147 s each on 16 vCPUs (AMD EPYC, Intel Xeon).", "searches for saddles and their ends with a learned potential, and not DFT (122 atoms): 40 s on one shared H100.", "rev-vdW-DF2 force constants of an adsorbate by finite differences in our DFT code, 4 runs (122 atoms): 919 to 2,967 s each on 16 vCPUs (AMD EPYC, Intel Xeon)."]}